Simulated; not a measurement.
{"formula": "KIF6", "space_group": "R-3", "property": "effective masses", "method": {"name": "r²SCAN without spin–orbit coupling or phonons, as the bare bands' conductivity masses, averaged over each edge's carriers at 300 K", "program": "The DFT code and BoltzTraP2 26.3.1"}, "notes": ["A carrier's mass is the harmonic mean over directions.", "The distance to the next band is the least at one k-point, among the states within 0.1 eV of the edge.", "Spin–orbit coupling on its heavy atoms can change the masses markedly.", "Coordinates of k are in the reciprocal axes of the conventional cell.", "The remaining notes are on the crystal's structure and ground state.", "The gap of a halide in r²SCAN is typically 25 to 35% too narrow, by our tests.", "With spin–orbit coupling a gap in r²SCAN is usually too narrow, so it needn't be nearer the real one than the gap without."], "caution": "Some of these results are doubtful; see the notes after them.", "values": {"electron_mass_mₑ": 3.7, "electron_masses_by_direction_mₑ": {"in the ab plane": 3.9, "along c": 3.3}, "electron_density_of_states_mass_mₑ": 8.7, "effective_density_of_conduction_states_at_300_K_per_cm3": 6.5e+20, "conduction_bottom_at": "zone-boundary point k = (0.5, 0, 0.5)", "distance_to_the_next_conduction_band_eV": 0.1, "hole_mass_mₑ": 6.7, "hole_masses_by_direction_mₑ": {"in the ab plane": 9.9, "along c": 4.0}, "hole_density_of_states_mass_mₑ": 9.5, "effective_density_of_valence_states_at_300_K_per_cm3": 7.3e+20, "valence_top_at": "near k = (0, 0, 0.84)", "distance_to_the_next_valence_band_eV": 2.35}, "structure": {"cell": {"a": 7.551, "c": 7.584}, "sites": [["K", "3a", 0, 0, 0], ["I", "3b", 0, 0, 0.5], ["F", "18f", 0.0602, 0.2336, 0.6602]], "relaxed_in": "r²SCAN", "starting_structure": "a calculated one from the Open Quantum Materials Database"}, "ground_state": {"method": "r²SCAN", "program": "dft", "energy_above_hull_meV_per_atom": 29, "magnetic_order": "none"}, "notes_on_the_results": {"notes": ["The remaining notes are on the crystal's structure and ground state.", "Another structure of this formula, one built by analogy with a form of KAuF₆, in space group P1, lies 25 meV per atom below the crystal."], "on_the_method": {"known_error": "We have no test on bands as narrow as its electrons' and holes', whose masses depend strongly on the functional, and whose real carriers often hop as small polarons."}}, "run_times": {"this_property": ["r²SCAN single point with band energies, 3 runs (8 atoms, 81 k-points): from 4 s (bands at 1 k-point) to 11 s (bands at 104 k-points) on 4 vCPUs (Intel Xeon), summing to 25 s.", "r²SCAN single point with band energies, 3 runs (8 atoms, 81 k-points): from 6 s (bands at 289 k-points) to 11 s (bands at 320 k-points) on 16 vCPUs (Intel Xeon), summing to 24 s.", "BoltzTraP2, band interpolation and Boltzmann transport (8 atoms, 3 bands, 435 irreducible k-points): 6 s on 4 vCPUs (AMD EPYC).", "Together these used 8.5 vCPU-minutes."]}}